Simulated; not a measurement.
{"formula": "Mn3FeAsP3", "space_group": "Pm", "property": "orbital make-up of the electronic states", "method": {"name": "r²SCAN, with Löwdin's projections of the states", "program": "our DFT code", "known_error": "In our tests on 61 crystals, our DFT code and VASP agreed within 0.05 eV on a centre and 1 point on a share nine times in ten, but another choice of orbitals often changes a share by 10 to 60% of itself, and typically moves a centre by 0.1 eV, or by 0.3 for an early metal's d and 0.7 for a metal's p."}, "notes": ["Our DFT code projects the states on free atoms' orbitals, made orthogonal by Löwdin's method, and our own script averages over energy, so counts and shares are approximate.", "A shell's centre is the mean energy of the middle 80% of its filled states, over all its element's atoms, and its marks are the means around their 10% and 90% points. Its count includes its share of the bonds, so a formally empty shell has one too.", "Energies are from the Fermi level, and states are counted down to −12 eV, or −17 for As 4s, As 4p and P 3p. A shell may have gaps between its marks, so its centre is a mean and needn't be a level. Weight in a distant band can pull a mark far out, and the centre too.", "Densities of states are of both spins, and are converged to about 5%, except beside narrow peaks and in dips. Those at the Fermi level are averaged over about 0.1 eV, so beside a steep edge they take in its tail.", "The rest of the states lies in shells that aren't named, such as most elements' outer s, or in no orbital, as between the atoms. Most metals' empty p shells aren't projected on, so their neighbours' counts and shares take in part of that weight.", "The remaining notes are on the crystal's structure and ground state.", "r²SCAN puts the magnetic metals Cr, Fe and Co too low in energy beside many of their compounds, so one that has been made can seem unstable, most of all where that element is among its competing phases.", "r²SCAN can give a metal moments that are too large, or that the real one lacks, and can choose the wrong order."], "values": {"filled_shells": {"Mn 3d": {"electrons_per_atom": 5.9, "centre_eV": -2.68, "lower_mark_eV": -5.3, "upper_mark_eV": -0.8}, "Fe 3d": {"electrons_per_atom": 7.0, "centre_eV": -2.44, "lower_mark_eV": -5.0, "upper_mark_eV": -0.7}, "As 4s": {"electrons_per_atom": 1.6, "centre_eV": -12.1, "lower_mark_eV": -14.1, "upper_mark_eV": -7.4}, "As 4p": {"electrons_per_atom": 3.6, "centre_eV": -4.6, "lower_mark_eV": -7.9, "upper_mark_eV": -1.9}, "P 3p": {"electrons_per_atom": 3.7, "centre_eV": -4.71, "lower_mark_eV": -7.6, "upper_mark_eV": -2.0}}, "states_at_the_fermi_level_per_eV_per_atom": 0.44, "mean_states_per_eV_per_atom_in_ranges_from_the_fermi_level": {"−1.5 to 0 eV": 0.67, "−0.3 to 0 eV": 0.42, "0 to 0.3 eV": 0.39, "0 to 1.5 eV": 0.57}, "shares_at_the_fermi_level_percent": {"Mn 3d": 57, "Fe 3d": 20, "P 3p": 11, "As 4p": 5, "the rest": 7}, "states_at_the_fermi_level_per_eV_per_atom_of_its_element": {"Mn 3d": 0.68, "Fe 3d": 0.69, "As 4s": 0.015, "As 4p": 0.17, "P 3p": 0.12}}, "structure": {"cell": {"a": 5.326, "b": 3.256, "c": 5.945, "beta": 89.77}, "sites": [["Mn", "1a", 0, 0, 0], ["Mn", "1a", 0.4832, 0, 0.0902], ["Mn", "1b", 0.0025, 0.5, 0.617], ["Fe", "1b", 0.4895, 0.5, 0.5058], ["As", "1a", 0.7969, 0, 0.379], ["P", "1a", 0.3038, 0, 0.7237], ["P", "1b", 0.1943, 0.5, 0.2331], ["P", "1b", 0.6869, 0.5, 0.869]], "relaxed_in": "r²SCAN", "starting_structure": "a calculated one, made by putting other elements into a structure from the Materials Project or the Crystallography Open Database and relaxing it with the learned potential PET-OMat"}, "ground_state": {"method": "r²SCAN", "program": "our DFT code", "energy_above_hull_meV_per_atom": 64, "magnetic_order": "antiferromagnetic"}, "notes_on_the_results": {"notes": ["Within 1.5 eV of the Fermi level the density of states, per eV and atom and averaged over about 0.1 eV, is highest (1.06) at −1.20 eV. Within 1.5 eV of the Fermi level it is lowest (0.34) at +0.15 eV."]}, "run_times": {"this_property": ["Our DFT code, r²SCAN single point with density of states (16 atoms, 275 k-points, 1,620-point k-mesh for the density of states, spin-polarised): 1.9 min on 16 vCPUs (AMD EPYC)."]}}